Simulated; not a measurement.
{"formula": "BaPdHfSe3", "space_group": "Cmcm", "property": "spin–orbit splittings at the band edges", "method": {"name": "r²SCAN with spin–orbit coupling", "program": "dft", "known_error": "In our tests on 11 semiconductors with no atom heavier than tellurium, r²SCAN's split-off energies were typically 5% under the measured ones (in Carrier and Wei, arXiv:cond-mat/0403409), while its gaps are usually too narrow, and its spin splittings have had only one test against measurement (Sakano et al., arXiv:1205.3005)."}, "notes": ["The bands, and so the gap, were made self-consistent with spin–orbit coupling, with no atom moved.", "The crystal has an inversion, which with time reversal keeps every level twofold, so no band's spins are split."], "caution": "The crystal's structure or ground state is in some doubt; see the notes after the results.", "structure": {"cell": {"a": 4.011, "b": 14.12, "c": 10.19}, "sites": [["Ba", "4c", 0, 0.2482, 0.25], ["Pd", "4c", 0, 0.5396, 0.25], ["Hf", "4a", 0, 0, 0], ["Se", "4c", 0, 0.9271, 0.25], ["Se", "8f", 0, 0.369, 0.5388]], "relaxed_in": "r²SCAN", "starting_structure": "a calculated one from the Alexandria database"}, "values": {"r²SCAN_gap_without_the_coupling_eV": 0.11, "r²SCAN_gap_with_the_coupling_eV": 0.1, "valence_top_at": "Γ", "conduction_bottom_at": "Γ", "valence_spin_splitting_meV": 0, "valence_spin_splitting_coefficient_α_eV_Å": 0, "conduction_spin_splitting_meV": 0, "conduction_spin_splitting_coefficient_α_eV_Å": 0}, "ground_state": {"method": "r²SCAN", "program": "dft", "energy_above_hull_meV_per_atom": 98, "magnetic_order": "none"}, "notes_on_the_results": {"notes": ["Without the coupling, neither edge is a threefold level that lies clear of the other bands, so no split-off energy is given.", "The remaining notes are on the crystal's structure and ground state.", "In r²SCAN, a gap as narrow as this crystal's is often half the real one, or less."]}, "run_times": {"this_property": ["r²SCAN+SOC single point with band energies (12 atoms, 81 k-points, with a search for the band edges over many further k-points): 26 s on 16 vCPUs (Intel Xeon)."]}}